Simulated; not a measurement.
{"formula": "Ni0.492Co0.508", "space_group": "Fm-3m", "property": "random alloy", "of": {"alloy": "Ni1-xCox", "x": 0.508}, "method": {"name": "r²SCAN on a special quasirandom cell of 63 atoms, at 0 K and without the entropy of mixing", "program": "The DFT code, and icet 4.0 for the arrangement", "known_error": "In our tests on eight alloys of two metals, the mixing energy missed the measured or fitted one by 17 meV per atom on average, and by 48 in Cu–Au; but only one of those (Fe–V) had Cr, Fe or Co, and in other tests the formation energies of several compounds of these metals were 100 to 200 meV per atom off."}, "notes": ["The cell's spins were started in the ferromagnetic order that was found for Co, but any on Ni as they lie in Ni. No other start was tried, so a lower state may exist, and a real alloy's spins may be disordered. The mixing energy is taken from each end member's own lowest state, which for Ni is ferromagnetic.", "In our tests on metals, r²SCAN made strong magnets' moments 14% too large on average, and gave moments to many that have no magnetic order, which can also shift a mixing energy.", "The distances are means over each shared site's 12 nearest atoms.", "The formation energy is relative to ferromagnetic fcc Co (lower in r²SCAN than its usual form) and ferromagnetic fcc Ni.", "Our list of phases has no other structure of this formula, so none was compared.", "r²SCAN puts the magnetic metals Cr, Fe and Co too low in energy beside many of their compounds, so one that has been made can seem unstable, most of all where that element is among its competing phases. In our tests, the formation energies of CoSb, Co₂P, Zr₂Co, HfCo₂, FeGe, FeSi and Cr₃Si lay about 0.1 to 0.2 eV per atom above measured ones, but those of Pt's alloys with Cr or Fe (CrPt₃, FePt, FePt₃ and Fe₃Pt) lay about as far below."], "values": {"mixing_energy_meV_per_atom": 6.3, "interaction_parameter_eV_per_shared_site": 0.025, "formation_energy_eV_per_atom": 0.006, "net_spin_moment_μB_per_atom": 1.28, "mean_sizes_of_spin_moments_in_atomic_spheres_μB": {"Co": 1.98, "Ni": 0.76}, "density_g_per_cm3": 9.21, "volume_Å3_per_atom": 10.61, "volume_above_vegards_law_percent": -0.7, "mean_nearest_neighbour_distances_Å": {"Ni–Ni": 2.46, "Ni–Co": 2.47, "Co–Co": 2.46}}, "structure": {"cell": {"a": 3.488}, "sites": [[{"Ni": 0.492, "Co": 0.508}, "4a", 0, 0, 0]], "relaxed_in": "r²SCAN", "starting_structure": "one between the relaxed Ni and Co, both begun in the structure of Ni, which is a measured one from the Crystallography Open Database"}, "ground_state": {"method": "r²SCAN", "program": "dft", "energy_above_hull_meV_per_atom": 30}, "notes_on_the_results": {"notes": ["Among measured and predicted phases the hull is of CoNi (Pmma) and Co3Ni (P6_3/mmc), and lies 24 meV per atom below the end members in this structure, from which the mixing energy is taken.", "The mixing energy takes the end members on the cell's own k-points, and would be 6.3 meV per atom with them on their usual meshes. In our tests on small cells of metals, the k-points left errors of up to 4 meV per atom in the mixing energy.", "The structure is the supercell's average, in Ni's symmetry, and the atoms lie up to 0.04 Å from its sites. A learned potential took the relaxation's first steps, and DFT finished it."]}, "run_times": {"this_property": ["r²SCAN single point, 24 runs: from 1 s (1 atom, 9×9×9 k-mesh, spin-polarised) to 1.9 min (1 atom, 9,450 k-points, spin-polarised) on 4 vCPUs, summing to 5.5 min.", "r²SCAN single point (63 atoms, 150 k-points, spin-polarised): 2.6 h on 32 vCPUs (AMD EPYC).", "r²SCAN relaxation, 8 runs (spin-polarised): from 11 s (1 atom, 20×20×20 k-mesh, 6 steps) to 29 s (2 atoms, 4,000 k-points, 8 steps) on 4 vCPUs, summing to 2.5 min.", "r²SCAN relaxation, 4 runs (spin-polarised): from 22 s (2 atoms, 10,976 k-points, 5 steps) to 6.5 h (63 atoms, 80 k-points, 6 steps) on 16 vCPUs, summing to 6.5 h.", "r²SCAN single point with band energies, 2 runs (1 atom, 27×27×27 k-mesh, spin-polarised): 10 s (bands at 572 k-points) and 24 s (bands at 515 k-points) on 4 vCPUs (Intel Xeon).", "The learned potential PET-OMat, first guess at the structure, which DFT may not use (1 atom): 10 s on 4 vCPUs (Intel Xeon).", "The learned potential PET-OMat, relaxations of the shaken end members, with the choice of their supercell (63 atoms): 34 s on 4 vCPUs (Intel Xeon).", "icet and the learned potential PET-OMat, search for a special quasirandom structure, and its relaxation to start DFT from (63 atoms): 29 s on 4 vCPUs (Intel Xeon).", "Together these used 187 vCPU-hours.", "Its runs, timed or not, include those on its pure end members."]}}